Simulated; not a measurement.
{"formula": "SrLaMn2O6", "space_group": "I-42m", "property": "magnetic moments under pressure", "method": {"name": "r²SCAN+U (U = 1.7 eV on Mn), from cells of slightly less and more volume with the shape and atoms relaxed, at 0 K", "program": "dft", "known_error": "In our tests of r²SCAN on three strongly magnetic metals, the net moment's fall with pressure was within 12% of the measured one in two of them, but three times too small in YFe₂, and in 29 crystals whose d ln m/d ln V was 1 or more, another meta-GGA found no magnetic order in half, and typically differed by a factor of two in the rest."}, "notes": ["The remaining notes are on the crystal's structure and ground state.", "r²SCAN+U can choose the wrong magnetic order, or give one to a crystal that really has none."], "caution": "Some of these results are doubtful; see the notes after them.", "values": {"log_moment_slope_with_log_volume": 0.46, "hydrostatic_bulk_modulus_GPa": 181}, "structure": {"cell": {"a": 5.431, "c": 7.807}, "sites": [["Sr", "2a", 0, 0, 0], ["La", "2b", 0, 0, 0.5], ["Mn", "4d", 0, 0.5, 0.25], ["O", "4c", 0, 0.5, 0], ["O", "8i", 0.2156, 0.2156, 0.2553]], "relaxed_in": "r²SCAN+U (U = 1.7 eV on Mn)", "starting_structure": "a calculated one from the Alexandria database"}, "ground_state": {"method": "r²SCAN+U", "program": "dft", "energy_above_hull_meV_per_atom": 0, "magnetic_order": "ferromagnetic"}, "notes_on_the_results": {"notes": ["With 2% less and more volume (steps of 0.02 in ln V), and the shape and atoms relaxed, in the same magnetic order, the pressure changes by +3.79 and −3.44 GPa, which is a bulk modulus of 181 GPa. Each 1% of volume changes a by 0.33% and c by 0.34%.", "The integral of the spin density's size, which is 0.78 μB per atom, changes by −0.88% when squeezed and by +0.95% when stretched, so d ln m/d ln V is 0.46. The net moment doesn't change.", "Its elastic constants didn't settle whether the structure is mechanically stable, and these results are for it with its symmetry kept.", "The remaining notes are on the crystal's structure and ground state.", "The crystal comes out as a metal with its U, which suits insulators: a U favours moments, and an order of charges or orbitals that would open a gap can be missed."]}, "run_times": {"this_property": ["r²SCAN+U relaxation in a fixed cell, 7 runs (10 atoms, 9×9×9 k-mesh, spin-polarised): from 15 s (1 step) to 26 s (3 steps) on 16 vCPUs (AMD EPYC), summing to 2.3 min."]}}